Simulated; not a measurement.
{"formula": "Mg6Ga5Ge", "space_group": "Cmmm", "property": "Bader charges", "method": {"name": "r²SCAN, with Bader's analysis of the density", "program": "our DFT code", "known_error": "In our tests on over 100 crystals, our DFT code's and VASP's mean charges of an element differed by 0.01 e in the median, and by about 0.3 e at most, in perchlorates, where our DFT code's match a calculation with all the electrons."}, "notes": ["Sites are numbered by element in the order of the structure's list, and are given only where an element's atoms differ by 0.05 e or more.", "A Bader charge is not an oxidation state: in a salt it's usually smaller, and in an alloy it also counts how the atoms share the space.", "Our own script averages the atoms' charges, and gives any maximum of the density on a bond between two like atoms of a non-metal or metalloid to those atoms.", "Electrons between the atoms, as in an electride, count as an atom's unless the density has a maximum there."], "values": {"mean_charges_e": {"Mg": 1.53, "Ga": -1.48, "Ge": -1.78}, "charges_of_unlike_sites_e": {"Ga1": -1.49, "Ga2": -1.54, "Ga3": -1.41}, "mean_basin_volumes_Å3": {"Mg": 6.7, "Ga": 29.9, "Ge": 32.5}}, "structure": {"cell": {"a": 4.291, "b": 12.896, "c": 8.02}, "sites": [["Mg", "4k", 0, 0, 0.2567], ["Mg", "8n", 0, 0.3338, 0.2473], ["Ga", "2b", 0.5, 0, 0], ["Ga", "4i", 0, 0.1632, 0], ["Ga", "4j", 0, 0.1725, 0.5], ["Ge", "2c", 0.5, 0, 0.5]], "relaxed_in": "r²SCAN", "starting_structure": "a calculated one from the Alexandria database"}, "ground_state": {"method": "r²SCAN", "program": "our DFT code", "energy_above_hull_meV_per_atom": 97, "magnetic_order": "none"}, "run_times": {"this_property": ["Our DFT code, r²SCAN single point with Bader charges (12 atoms, 384 k-points): 38 s on 4 vCPUs (AMD EPYC)."]}}